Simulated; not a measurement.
{"formula": "Lu3Ni2Ge3", "space_group": "Cmcm", "property": "plasma frequency and Fermi velocity", "method": {"name": "r²SCAN", "program": "The DFT code and BoltzTraP2 26.3.1", "known_error": "In our tests on 28 metals, its plasma frequencies missed the measured ones by 13% in the median and were mostly too high, most of all in the magnets Fe and FeSn, at 1.7 and 2.6 times the measured."}, "notes": ["BoltzTraP2 interpolated the bands from 947 irreducible k-points. The sums over the Fermi surface are at 300 K, without spin–orbit coupling. The plasma frequency is Drude's, unscreened. All electrons are taken to have one mean free path λ, which isn't calculated. Correlations that make electrons heavier are left out."], "structure": {"cell": {"a": 4.121, "b": 10.039, "c": 13.744}, "sites": [["Lu", "4c", 0, 0.1355, 0.25], ["Lu", "8f", 0, 0.4126, 0.1091], ["Ni", "8f", 0, 0.2984, 0.6003], ["Ge", "4c", 0, 0.8388, 0.25], ["Ge", "8f", 0, 0.1223, 0.0385]], "relaxed_in": "r²SCAN", "starting_structure": "a calculated one from the Materials Project"}, "values": {"plasma_frequency_eV": 2.76, "rms_fermi_velocity_1e5_m_per_s": 4.19, "resistivity_times_mean_free_path_1e-16_ohm_m2": 29.2, "lowest_plasma_frequency_eV": 2.2, "highest_plasma_frequency_eV": 3.35, "resistivity_times_mean_free_path_along_best_axis_1e-16_ohm_m2": 21.1, "resistivity_times_mean_free_path_along_worst_axis_1e-16_ohm_m2": 44.3}, "ground_state": {"method": "r²SCAN", "program": "dft", "energy_above_hull_meV_per_atom": 0, "magnetic_order": "none"}, "notes_on_the_results": {"notes": ["The plasma frequency is 3.35 eV along a, 2.61 along b and 2.20 along c, with a root mean square of 2.76. On their own k-mesh, these sums have 0.30 states per eV and atom at the Fermi level.", "The resistivity times λ is 21.1 × 10⁻¹⁶ Ω m² along a, 30.3 along b and 44.3 along c, with a harmonic mean of 29.2."]}, "run_times": {"this_property": ["r²SCAN single point with band energies, 8 runs (16 atoms, 160 k-points): from 17 s (bands at 60 k-points) to 63 s (bands at 320 k-points) on 16 vCPUs, summing to 6.0 min.", "BoltzTraP2, band interpolation and Boltzmann transport, 4 runs (16 atoms, 8 bands): from 2 s (60 irreducible k-points) to 6 s (947 irreducible k-points) on 4 vCPUs (Intel Xeon), summing to 13 s.", "Together these used 96 vCPU-minutes."]}}